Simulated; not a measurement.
{"material": "amorphous Ti₀.₆Nb₀.₄O₂.₂ on 4H-SiC", "family": "amorphous insulators on GaN and silicon carbide", "design": {"channel": "4H-SiC", "host": "Ti", "guest": "Nb", "share": 0.4, "nitrogen": 0}, "what": "one periodic stack of amorphous Ti₀.₆Nb₀.₄O₂.₂ and 4H-SiC(0001), with two interfaces", "formula": "Nb12Ti18C120H24O78Si120", "method": "Quenched from the melt with the learned potential PET-MAD, and partly relaxed in r²SCAN with the channel's inner planes held. The barriers use this stack's line-up, HSE06 edges for the channel, and dielectric-dependent PBE0 edges for the vibrating glass. The channel is two mirrored halves, whose backs are capped with hydrogen and face each other across a gap.", "check_against_measurements": {"summary": "Barriers for holes were compared with 18 photoemission values from three groups, mostly of simple oxides on GaN. A change of insulator within one group's values was 0.63 eV off, against 1.03 eV for predicting no change, but among the metal oxides alone it was hardly better than predicting no change. Barriers for electrons failed the same check (1.6 eV off, no better than no change), and oxynitrides, the interface's own dipole and the other properties are unchecked.", "properties": {"barrier for holes": {"bar": "missed, with an error in a change of 0.63 eV, where 0.5 was allowed and predicting no change gives 1.03", "least_change_taken_as_resolved": "0.65 eV"}}, "failed": {"barrier for electrons": "an error in a change of 1.63 eV, against a bar of 0.50 and 1.60 for predicting no change"}}, "known_limit": "Against 12 measured cases on GaN and SiC, ten of this method's conduction edges were within about 0.8 eV, as often high as low. MgO's was about 3 eV too low, and that of an oxide of Al and Ti 1.5 eV too high. So a change in the barrier for electrons between insulators was no better than predicting none.", "caveats": ["By our own rule, a cell is partly crystallised if its cations' strongest Bragg peak is over half a perfect crystal's. Glassy ones have 0.15 to 0.4 of it, and some lie between.", "The hybrid's gaps of these glasses can miss those of real films by about 2 eV either way. Silica's is 9.9 eV against a measured 8.9 (Afanas'ev and Stesmans, 2000), and MgO's barriers on GaN are 2.3 eV for holes and 0.1 for electrons, against a measured 1.2 and 2.8 (Supardan and colleagues, 2019)."], "quench_ps": 13.8, "partly_crystallised": false, "strongest_bragg_peak_of_the_cations": 0.316, "barriers_ev": {"electrons": -0.233, "holes": 2.096}, "r2scan_gap_at_one_k_point_ev": 1.505, "largest_force_left_ev_angstrom": 0.139, "structure_from_learned_potential": {"lattice_angstrom": [[9.228, 5.328, 0.0], [-9.228, 5.328, 0.0], [0.0, 0.0, 47.397]], "sites_fractional": [["Si", 0.9977, 0.5005, 0.5802], ["Si", 0.1695, 0.8424, 0.5797], ["Si", 0.0013, 0.002, 0.578], ["Si", 0.169, 0.339, 0.5786], ["Si", 0.3352, 0.6695, 0.5778], ["Si", 0.3339, 0.1701, 0.576], ["Si", 0.4974, 0.502, 0.5782], ["Si", 0.6679, 0.8371, 0.577], ["Si", 0.5029, 0.0043, 0.5775], ["Si", 0.6635, 0.3309, 0.5789], ["Si", 0.8356, 0.67, 0.5771], ["Si", 0.8389, 0.1684, 0.5786], ["C", 0.1655, 0.6702, 0.5671], ["C", 0.3354, 0.0028, 0.5644], ["C", 0.1657, 0.1705, 0.5647], ["C", 0.3331, 0.5023, 0.5642], ["C", 0.5006, 0.8361, 0.5647], ["C", 0.5016, 0.3375, 0.5649], ["C", 0.6662, 0.6681, 0.5653], ["C", 0.8355, 0.0017, 0.5645], ["C", 0.6713, 0.1691, 0.5651], ["C", 0.8319, 0.4995, 0.5659], ["C", 0.0024, 0.837, 0.5647], ["C", 0.0022, 0.3377, 0.5655], ["Si", 0.1659, 0.6672, 0.526], ["Si", 0.3334, 0.9999, 0.5249], ["Si", 0.1661, 0.1674, 0.525], ["Si", 0.3329, 0.4999, 0.5249], ["Si", 0.4999, 0.8338, 0.5249], ["Si", 0.5006, 0.3343, 0.5251], ["Si", 0.6663, 0.6666, 0.5251], ["Si", 0.8338, 0.0004, 0.5249], ["Si", 0.6678, 0.1672, 0.5253], ["Si", 0.8331, 0.4993, 0.5256], ["Si", 0.0008, 0.8343, 0.5251], ["Si", 0.0004, 0.3344, 0.5255], ["C", 0.1667, 0.5, 0.5119], ["C", 0.3333, 0.8333, 0.5119], ["C", 0.1667, 1.0, 0.5119], ["C", 0.3333, 0.3333, 0.5119], ["C", 0.5, 0.6667, 0.5119], ["C", 0.5, 0.1667, 0.5119], ["C", 0.6667, 0.5, 0.5119], ["C", 0.8333, 0.8333, 0.5119], ["C", 0.6667, 1.0, 0.5119], ["C", 0.8333, 0.3333, 0.5119], ["C", 0.0, 0.6667, 0.5119], ["C", 0.0, 0.1667, 0.5119], ["Si", 0.1667, 0.5, 0.4719], ["Si", 0.3333, 0.8333, 0.4719], ["Si", 0.1667, 1.0, 0.4719], ["Si", 0.3333, 0.3333, 0.4719], ["Si", 0.5, 0.6667, 0.4719], ["Si", 0.5, 0.1667, 0.4719], ["Si", 0.6667, 0.5, 0.4719], ["Si", 0.8333, 0.8333, 0.4719], ["Si", 0.6667, 1.0, 0.4719], ["Si", 0.8333, 0.3333, 0.4719], ["Si", 0.0, 0.6667, 0.4719], ["Si", 0.0, 0.1667, 0.4719], ["C", 0.1667, 0.6667, 0.4586], ["C", 0.3333, 0.0, 0.4586], ["C", 0.1667, 0.1667, 0.4586], ["C", 0.3333, 0.5, 0.4586], ["C", 0.5, 0.8333, 0.4586], ["C", 0.5, 0.3333, 0.4586], ["C", 0.6667, 0.6667, 0.4586], ["C", 0.8333, 0.0, 0.4586], ["C", 0.6667, 0.1667, 0.4586], ["C", 0.8333, 0.5, 0.4586], ["C", 0.0, 0.8333, 0.4586], ["C", 0.0, 0.3333, 0.4586], ["Si", 0.1667, 0.6667, 0.4188], ["Si", 0.3333, 0.0, 0.4188], ["Si", 0.1667, 0.1667, 0.4188], ["Si", 0.3333, 0.5, 0.4188], ["Si", 0.5, 0.8333, 0.4188], ["Si", 0.5, 0.3333, 0.4188], ["Si", 0.6667, 0.6667, 0.4188], ["Si", 0.8333, 0.0, 0.4188], ["Si", 0.6667, 0.1667, 0.4188], ["Si", 0.8333, 0.5, 0.4188], ["Si", 0.0, 0.8333, 0.4188], ["Si", 0.0, 0.3333, 0.4188], ["C", 1.0, 0.5, 0.4056], ["C", 0.1667, 0.8333, 0.4056], ["C", 0.0, 0.0, 0.4056], ["C", 0.1667, 0.3333, 0.4056], ["C", 0.3333, 0.6667, 0.4056], ["C", 0.3333, 0.1667, 0.4056], ["C", 0.5, 0.5, 0.4056], ["C", 0.6667, 0.8333, 0.4056], ["C", 0.5, 1.0, 0.4056], ["C", 0.6667, 0.3333, 0.4056], ["C", 0.8333, 0.6667, 0.4056], ["C", 0.8333, 0.1667, 0.4056], ["Si", 1.0, 0.5, 0.3657], ["Si", 0.1667, 0.8333, 0.3657], ["Si", 0.0, 0.0, 0.3657], ["Si", 0.1667, 0.3333, 0.3657], ["Si", 0.3333, 0.6667, 0.3657], ["Si", 0.3333, 0.1667, 0.3657], ["Si", 0.5, 0.5, 0.3657], ["Si", 0.6667, 0.8333, 0.3657], ["Si", 0.5, 1.0, 0.3657], ["Si", 0.6667, 0.3333, 0.3657], ["Si", 0.8333, 0.6667, 0.3657], ["Si", 0.8333, 0.1667, 0.3657], ["C", 0.1667, 0.6667, 0.3524], ["C", 0.3333, 0.0, 0.3524], ["C", 0.1667, 0.1667, 0.3524], ["C", 0.3333, 0.5, 0.3524], ["C", 0.5, 0.8333, 0.3524], ["C", 0.5, 0.3333, 0.3524], ["C", 0.6667, 0.6667, 0.3524], ["C", 0.8333, 0.0, 0.3524], ["C", 0.6667, 0.1667, 0.3524], ["C", 0.8333, 0.5, 0.3524], ["C", 0.0, 0.8333, 0.3524], ["C", 0.0, 0.3333, 0.3524], ["H", 0.1667, 0.6667, 0.3298], ["H", 0.3333, 0.0, 0.3298], ["H", 0.1667, 0.1667, 0.3298], ["H", 0.3333, 0.5, 0.3298], ["H", 0.5, 0.8333, 0.3298], ["H", 0.5, 0.3333, 0.3298], ["H", 0.6667, 0.6667, 0.3298], ["H", 0.8333, 0.0, 0.3298], ["H", 0.6667, 0.1667, 0.3298], ["H", 0.8333, 0.5, 0.3298], ["H", 0.0, 0.8333, 0.3298], ["H", 0.0, 0.3333, 0.3298], ["Si", 0.9979, 0.4995, 0.9999], ["Si", 0.1711, 0.8385, 0.9987], ["Si", 0.9991, 0.0016, 0.9995], ["Si", 0.167, 0.3381, 0.9997], ["Si", 0.3384, 0.668, 0.9999], ["Si", 0.3365, 0.1669, 0.0001], ["Si", 0.4967, 0.4969, 0.9996], ["Si", 0.6703, 0.8387, 0.9999], ["Si", 0.5, 0.999, 0.9997], ["Si", 0.6674, 0.3362, 0.0001], ["Si", 0.836, 0.6685, 0.0006], ["Si", 0.8378, 0.1695, 0.9991], ["C", 0.1681, 0.6679, 0.0117], ["C", 0.3355, 0.0013, 0.0138], ["C", 0.1684, 0.1693, 0.012], ["C", 0.334, 0.5008, 0.0138], ["C", 0.5022, 0.8348, 0.0136], ["C", 0.501, 0.3342, 0.0137], ["C", 0.6662, 0.6673, 0.0121], ["C", 0.835, 0.003, 0.0138], ["C", 0.6684, 0.1681, 0.012], ["C", 0.8339, 0.5011, 0.0139], ["C", 0.0027, 0.836, 0.0128], ["C", 0.0006, 0.3354, 0.0136], ["Si", 0.1669, 0.6669, 0.0524], ["Si", 0.3337, 0.0001, 0.0531], ["Si", 0.1669, 0.1671, 0.0525], ["Si", 0.3334, 0.5001, 0.0532], ["Si", 0.5004, 0.8336, 0.0531], ["Si", 0.5001, 0.3334, 0.0532], ["Si", 0.6663, 0.6667, 0.0526], ["Si", 0.8335, 0.0007, 0.0531], ["Si", 0.667, 0.1668, 0.0525], ["Si", 0.8334, 0.5, 0.0533], ["Si", 0.0008, 0.834, 0.0528], ["Si", 0.0, 0.3336, 0.0531], ["C", 0.1667, 0.5, 0.0663], ["C", 0.3333, 0.8333, 0.0663], ["C", 0.1667, 1.0, 0.0663], ["C", 0.3333, 0.3333, 0.0663], ["C", 0.5, 0.6667, 0.0663], ["C", 0.5, 0.1667, 0.0663], ["C", 0.6667, 0.5, 0.0663], ["C", 0.8333, 0.8333, 0.0663], ["C", 0.6667, 1.0, 0.0663], ["C", 0.8333, 0.3333, 0.0663], ["C", 0.0, 0.6667, 0.0663], ["C", 0.0, 0.1667, 0.0663], ["Si", 0.1667, 0.5, 0.1062], ["Si", 0.3333, 0.8333, 0.1062], ["Si", 0.1667, 1.0, 0.1062], ["Si", 0.3333, 0.3333, 0.1062], ["Si", 0.5, 0.6667, 0.1062], ["Si", 0.5, 0.1667, 0.1062], ["Si", 0.6667, 0.5, 0.1062], ["Si", 0.8333, 0.8333, 0.1062], ["Si", 0.6667, 1.0, 0.1062], ["Si", 0.8333, 0.3333, 0.1062], ["Si", 0.0, 0.6667, 0.1062], ["Si", 0.0, 0.1667, 0.1062], ["C", 0.1667, 0.6667, 0.1196], ["C", 0.3333, 0.0, 0.1196], ["C", 0.1667, 0.1667, 0.1196], ["C", 0.3333, 0.5, 0.1196], ["C", 0.5, 0.8333, 0.1196], ["C", 0.5, 0.3333, 0.1196], ["C", 0.6667, 0.6667, 0.1196], ["C", 0.8333, 0.0, 0.1196], ["C", 0.6667, 0.1667, 0.1196], ["C", 0.8333, 0.5, 0.1196], ["C", 0.0, 0.8333, 0.1196], ["C", 0.0, 0.3333, 0.1196], ["Si", 0.1667, 0.6667, 0.1594], ["Si", 0.3333, 0.0, 0.1594], ["Si", 0.1667, 0.1667, 0.1594], ["Si", 0.3333, 0.5, 0.1594], ["Si", 0.5, 0.8333, 0.1594], ["Si", 0.5, 0.3333, 0.1594], ["Si", 0.6667, 0.6667, 0.1594], ["Si", 0.8333, 0.0, 0.1594], ["Si", 0.6667, 0.1667, 0.1594], ["Si", 0.8333, 0.5, 0.1594], ["Si", 0.0, 0.8333, 0.1594], ["Si", 0.0, 0.3333, 0.1594], ["C", 1.0, 0.5, 0.1725], ["C", 0.1667, 0.8333, 0.1725], ["C", 0.0, 0.0, 0.1725], ["C", 0.1667, 0.3333, 0.1725], ["C", 0.3333, 0.6667, 0.1725], ["C", 0.3333, 0.1667, 0.1725], ["C", 0.5, 0.5, 0.1725], ["C", 0.6667, 0.8333, 0.1725], ["C", 0.5, 1.0, 0.1725], ["C", 0.6667, 0.3333, 0.1725], ["C", 0.8333, 0.6667, 0.1725], ["C", 0.8333, 0.1667, 0.1725], ["Si", 1.0, 0.5, 0.2125], ["Si", 0.1667, 0.8333, 0.2125], ["Si", 0.0, 0.0, 0.2125], ["Si", 0.1667, 0.3333, 0.2125], ["Si", 0.3333, 0.6667, 0.2125], ["Si", 0.3333, 0.1667, 0.2125], ["Si", 0.5, 0.5, 0.2125], ["Si", 0.6667, 0.8333, 0.2125], ["Si", 0.5, 1.0, 0.2125], ["Si", 0.6667, 0.3333, 0.2125], ["Si", 0.8333, 0.6667, 0.2125], ["Si", 0.8333, 0.1667, 0.2125], ["C", 0.1667, 0.6667, 0.2258], ["C", 0.3333, 0.0, 0.2258], ["C", 0.1667, 0.1667, 0.2258], ["C", 0.3333, 0.5, 0.2258], ["C", 0.5, 0.8333, 0.2258], ["C", 0.5, 0.3333, 0.2258], ["C", 0.6667, 0.6667, 0.2258], ["C", 0.8333, 0.0, 0.2258], ["C", 0.6667, 0.1667, 0.2258], ["C", 0.8333, 0.5, 0.2258], ["C", 0.0, 0.8333, 0.2258], ["C", 0.0, 0.3333, 0.2258], ["H", 0.1667, 0.6667, 0.2484], ["H", 0.3333, 0.0, 0.2484], ["H", 0.1667, 0.1667, 0.2484], ["H", 0.3333, 0.5, 0.2484], ["H", 0.5, 0.8333, 0.2484], ["H", 0.5, 0.3333, 0.2484], ["H", 0.6667, 0.6667, 0.2484], ["H", 0.8333, 0.0, 0.2484], ["H", 0.6667, 0.1667, 0.2484], ["H", 0.8333, 0.5, 0.2484], ["H", 0.0, 0.8333, 0.2484], ["H", 0.0, 0.3333, 0.2484], ["O", 0.9004, 0.4151, 0.9151], ["O", 0.1895, 0.8584, 0.9648], ["Ti", 0.5169, 0.838, 0.9379], ["Ti", 0.1999, 0.5566, 0.8513], ["Nb", 0.2276, 0.043, 0.641], ["Nb", 0.9525, 0.4948, 0.777], ["O", 0.9825, 0.0003, 0.9656], ["Nb", 0.4912, 0.0571, 0.8135], ["O", 0.909, 0.5995, 0.6634], ["O", 0.6448, 0.0815, 0.778], ["O", 0.7216, 0.6809, 0.7614], ["Ti", 0.912, 0.7514, 0.6458], ["O", 0.0029, 0.8606, 0.8599], ["O", 0.8582, 0.1774, 0.9648], ["O", 0.4973, 0.7065, 0.6589], ["O", 0.8636, 0.166, 0.6127], ["O", 0.4817, 0.6661, 0.9201], ["O", 0.3616, 0.9815, 0.8466], ["O", 0.4091, 0.1057, 0.6584], ["O", 0.1662, 0.3617, 0.9655], ["Ti", 0.5795, 0.6043, 0.6823], ["O", 0.4726, 0.4726, 0.9654], ["O", 0.8614, 0.512, 0.807], ["O", 0.6362, 0.2529, 0.8275], ["O", 0.3955, 0.7092, 0.8544], ["O", 0.9657, 0.473, 0.6983], ["O", 0.7534, 0.2864, 0.6616], ["O", 0.0124, 0.4294, 0.8625], ["O", 0.6793, 0.9709, 0.9193], ["O", 0.5106, 0.0148, 0.6119], ["Nb", 0.9899, 0.4667, 0.6557], ["O", 0.8398, 0.9834, 0.7497], ["O", 0.9837, 0.2828, 0.6644], ["Nb", 0.8301, 0.5237, 0.9387], ["O", 0.8407, 0.6588, 0.9664], ["O", 0.9849, 0.488, 0.6153], ["Nb", 0.1996, 0.9242, 0.8699], ["O", 0.1302, 0.652, 0.7655], ["O", 0.3277, 0.1675, 0.61], ["O", 0.0083, 0.0094, 0.6131], ["O", 0.2646, 0.4226, 0.8588], ["O", 0.8818, 0.8861, 0.9119], ["O", 0.3811, 0.861, 0.9197], ["Ti", 0.0033, 0.1544, 0.6375], ["O", 0.3537, 0.1645, 0.9658], ["Ti", 0.5752, 0.6197, 0.7875], ["O", 0.169, 0.5554, 0.8134], ["O", 0.6382, 0.0024, 0.842], ["O", 0.4898, 0.9828, 0.9653], ["O", 0.8524, 0.0198, 0.6628], ["O", 0.1722, 0.8691, 0.6139], ["O", 0.8173, 0.5567, 0.8623], ["O", 0.2384, 0.1312, 0.8664], ["O", 0.9413, 0.3095, 0.7709], ["O", 0.4746, 0.5018, 0.6127], ["Nb", 0.851, 0.5534, 0.7087], ["O", 0.4025, 0.5967, 0.7745], ["O", 0.4666, 0.1636, 0.92], ["Ti", 0.6782, 0.4318, 0.8334], ["O", 0.6787, 0.8592, 0.9656], ["O", 0.2046, 0.9461, 0.9077], ["Ti", 0.3473, 0.5155, 0.9388], ["O", 0.6345, 0.7724, 0.8104], ["Ti", 0.5777, 0.156, 0.6392], ["Nb", 0.3412, 0.5201, 0.6381], ["O", 0.5242, 0.3903, 0.8604], ["Nb", 0.3454, 0.3236, 0.8757], ["Ti", 0.7865, 0.8029, 0.7334], ["O", 0.3634, 0.3589, 0.9162], ["O", 0.1739, 0.349, 0.6142], ["Ti", 0.3344, 0.9786, 0.9385], ["O", 0.7425, 0.7371, 0.66], ["O", 0.6248, 0.7325, 0.7119], ["Nb", 0.5898, 0.8187, 0.846], ["O", 0.4069, 0.8495, 0.7993], ["O", 0.4043, 0.4549, 0.6703], ["O", 0.5843, 0.4834, 0.8075], ["O", 0.6642, 0.4937, 0.6961], ["O", 0.9318, 0.6674, 0.91], ["O", 0.9755, 0.485, 0.9652], ["O", 0.6576, 0.467, 0.9208], ["Ti", 0.0181, 0.3533, 0.9375], ["O", 0.0718, 0.8934, 0.6624], ["Ti", 0.961, 0.5423, 0.881], ["Ti", 0.2938, 0.6768, 0.786], ["O", 0.6662, 0.3518, 0.9655], ["Ti", 0.7912, 0.155, 0.6789], ["Ti", 0.8539, 0.7586, 0.8837], ["O", 0.7591, 0.1575, 0.7174], ["Ti", 0.6644, 0.8704, 0.6481], ["O", 0.6424, 0.3064, 0.6132], ["O", 0.1814, 0.4819, 0.9196], ["O", 0.8317, 0.485, 0.7468], ["O", 0.1863, 0.5459, 0.6569], ["O", 0.6976, 0.7599, 0.8692], ["O", 0.6196, 0.0149, 0.6614], ["Nb", 0.8569, 0.0103, 0.9362], ["O", 0.3437, 0.6618, 0.6119], ["O", 0.8467, 0.6802, 0.6111], ["O", 0.3943, 0.1096, 0.7928], ["O", 0.9132, 0.75, 0.7165], ["Nb", 0.7946, 0.1317, 0.7553], ["O", 0.1669, 0.1707, 0.6544], ["O", 0.1418, 0.7008, 0.8689], ["Ti", 0.4926, 0.3126, 0.9393], ["O", 0.3626, 0.6681, 0.9657], ["O", 0.6721, 0.8495, 0.6115], ["O", 0.982, 0.1886, 0.9186]]}, "structure_after_r2scan": {"lattice_angstrom": [[9.228, 5.328, 0.0], [-9.228, 5.328, 0.0], [0.0, 0.0, 47.397]], "sites_fractional": [["Si", 0.9966, 0.4975, 0.58], ["Si", 0.1698, 0.8393, 0.579], ["Si", 0.0002, 0.9988, 0.577], ["Si", 0.1669, 0.3346, 0.578], ["Si", 0.3336, 0.6662, 0.5779], ["Si", 0.3323, 0.167, 0.5763], ["Si", 0.4967, 0.4993, 0.578], ["Si", 0.6665, 0.8338, 0.5768], ["Si", 0.5018, 0.0013, 0.5773], ["Si", 0.6622, 0.3277, 0.5793], ["Si", 0.8349, 0.6679, 0.5774], ["Si", 0.8374, 0.1653, 0.5785], ["C", 0.1648, 0.6672, 0.5669], ["C", 0.3354, 0.0013, 0.5641], ["C", 0.1653, 0.1677, 0.5643], ["C", 0.332, 0.4996, 0.5642], ["C", 0.4993, 0.833, 0.5647], ["C", 0.5003, 0.3346, 0.5651], ["C", 0.6658, 0.6656, 0.5653], ["C", 0.8337, 0.9987, 0.5644], ["C", 0.6703, 0.1668, 0.5651], ["C", 0.8307, 0.4973, 0.5663], ["C", 0.0015, 0.8336, 0.5645], ["C", 0.0007, 0.3348, 0.5654], ["Si", 0.1659, 0.6666, 0.5259], ["Si", 0.3335, 0.9998, 0.5248], ["Si", 0.1662, 0.1671, 0.5248], ["Si", 0.3327, 0.4995, 0.5248], ["Si", 0.4997, 0.8332, 0.5249], ["Si", 0.5004, 0.3338, 0.5251], ["Si", 0.6663, 0.6662, 0.5251], ["Si", 0.8333, 0.9998, 0.5248], ["Si", 0.6677, 0.167, 0.5253], ["Si", 0.8327, 0.4989, 0.5257], ["Si", 0.0005, 0.8335, 0.5249], ["Si", 0.0001, 0.3338, 0.5254], ["C", 0.1667, 0.5, 0.5119], ["C", 0.3333, 0.8333, 0.5119], ["C", 0.1667, 1.0, 0.5119], ["C", 0.3333, 0.3333, 0.5119], ["C", 0.5, 0.6667, 0.5119], ["C", 0.5, 0.1667, 0.5119], ["C", 0.6667, 0.5, 0.5119], ["C", 0.8333, 0.8333, 0.5119], ["C", 0.6667, 1.0, 0.5119], ["C", 0.8333, 0.3333, 0.5119], ["C", 0.0, 0.6667, 0.5119], ["C", 0.0, 0.1667, 0.5119], ["Si", 0.1667, 0.5, 0.4719], ["Si", 0.3333, 0.8333, 0.4719], ["Si", 0.1667, 1.0, 0.4719], ["Si", 0.3333, 0.3333, 0.4719], ["Si", 0.5, 0.6667, 0.4719], ["Si", 0.5, 0.1667, 0.4719], ["Si", 0.6667, 0.5, 0.4719], ["Si", 0.8333, 0.8333, 0.4719], ["Si", 0.6667, 1.0, 0.4719], ["Si", 0.8333, 0.3333, 0.4719], ["Si", 0.0, 0.6667, 0.4719], ["Si", 0.0, 0.1667, 0.4719], ["C", 0.1667, 0.6667, 0.4586], ["C", 0.3333, 0.0, 0.4586], ["C", 0.1667, 0.1667, 0.4586], ["C", 0.3333, 0.5, 0.4586], ["C", 0.5, 0.8333, 0.4586], ["C", 0.5, 0.3333, 0.4586], ["C", 0.6667, 0.6667, 0.4586], ["C", 0.8333, 0.0, 0.4586], ["C", 0.6667, 0.1667, 0.4586], ["C", 0.8333, 0.5, 0.4586], ["C", 0.0, 0.8333, 0.4586], ["C", 0.0, 0.3333, 0.4586], ["Si", 0.1667, 0.6667, 0.4188], ["Si", 0.3333, 0.0, 0.4188], ["Si", 0.1667, 0.1667, 0.4188], ["Si", 0.3333, 0.5, 0.4188], ["Si", 0.5, 0.8333, 0.4188], ["Si", 0.5, 0.3333, 0.4188], ["Si", 0.6667, 0.6667, 0.4188], ["Si", 0.8333, 0.0, 0.4188], ["Si", 0.6667, 0.1667, 0.4188], ["Si", 0.8333, 0.5, 0.4188], ["Si", 0.0, 0.8333, 0.4188], ["Si", 0.0, 0.3333, 0.4188], ["C", 1.0, 0.5, 0.4056], ["C", 0.1667, 0.8333, 0.4056], ["C", 0.0, 0.0, 0.4056], ["C", 0.1667, 0.3333, 0.4056], ["C", 0.3333, 0.6667, 0.4056], ["C", 0.3333, 0.1667, 0.4056], ["C", 0.5, 0.5, 0.4056], ["C", 0.6667, 0.8333, 0.4056], ["C", 0.5, 1.0, 0.4056], ["C", 0.6667, 0.3333, 0.4056], ["C", 0.8333, 0.6667, 0.4056], ["C", 0.8333, 0.1667, 0.4056], ["Si", 1.0, 0.5, 0.3657], ["Si", 0.1667, 0.8333, 0.3657], ["Si", 0.0, 0.0, 0.3657], ["Si", 0.1667, 0.3333, 0.3657], ["Si", 0.3333, 0.6667, 0.3657], ["Si", 0.3333, 0.1667, 0.3657], ["Si", 0.5, 0.5, 0.3657], ["Si", 0.6667, 0.8333, 0.3657], ["Si", 0.5, 1.0, 0.3657], ["Si", 0.6667, 0.3333, 0.3657], ["Si", 0.8333, 0.6667, 0.3657], ["Si", 0.8333, 0.1667, 0.3657], ["C", 0.1667, 0.6667, 0.3524], ["C", 0.3333, 0.0, 0.3524], ["C", 0.1667, 0.1667, 0.3524], ["C", 0.3333, 0.5, 0.3524], ["C", 0.5, 0.8333, 0.3524], ["C", 0.5, 0.3333, 0.3524], ["C", 0.6667, 0.6667, 0.3524], ["C", 0.8333, 0.0, 0.3524], ["C", 0.6667, 0.1667, 0.3524], ["C", 0.8333, 0.5, 0.3524], ["C", 0.0, 0.8333, 0.3524], ["C", 0.0, 0.3333, 0.3524], ["H", 0.1667, 0.6667, 0.3298], ["H", 0.3333, 0.0, 0.3298], ["H", 0.1667, 0.1667, 0.3298], ["H", 0.3333, 0.5, 0.3298], ["H", 0.5, 0.8333, 0.3298], ["H", 0.5, 0.3333, 0.3298], ["H", 0.6667, 0.6667, 0.3298], ["H", 0.8333, 0.0, 0.3298], ["H", 0.6667, 0.1667, 0.3298], ["H", 0.8333, 0.5, 0.3298], ["H", 0.0, 0.8333, 0.3298], ["H", 0.0, 0.3333, 0.3298], ["Si", 0.996, 0.4973, 0.0002], ["Si", 0.1686, 0.8354, 0.9994], ["Si", 0.9973, 0.999, 0.0], ["Si", 0.1662, 0.3373, 0.0002], ["Si", 0.3369, 0.6668, 0.0001], ["Si", 0.3341, 0.1629, 0.0008], ["Si", 0.495, 0.495, 0.0003], ["Si", 0.6687, 0.8375, 0.0002], ["Si", 0.4972, 0.9967, 0.9997], ["Si", 0.6645, 0.3327, 0.001], ["Si", 0.8339, 0.6652, 0.0001], ["Si", 0.8365, 0.1676, 0.9998], ["C", 0.1664, 0.6657, 0.0118], ["C", 0.3334, 0.9983, 0.0141], ["C", 0.167, 0.1676, 0.012], ["C", 0.3331, 0.5, 0.0139], ["C", 0.5007, 0.8335, 0.0136], ["C", 0.4986, 0.3317, 0.014], ["C", 0.6654, 0.6658, 0.0118], ["C", 0.8338, 0.0012, 0.0141], ["C", 0.6664, 0.1654, 0.012], ["C", 0.8318, 0.4989, 0.0139], ["C", 0.0002, 0.8329, 0.0127], ["C", 0.9995, 0.3339, 0.0138], ["Si", 0.1666, 0.6664, 0.0525], ["Si", 0.3333, 0.9994, 0.0533], ["Si", 0.1666, 0.1669, 0.0526], ["Si", 0.3332, 0.5, 0.0533], ["Si", 0.5001, 0.8335, 0.0531], ["Si", 0.4996, 0.333, 0.0534], ["Si", 0.6663, 0.6665, 0.0526], ["Si", 0.8333, 0.0004, 0.0533], ["Si", 0.6665, 0.166, 0.0527], ["Si", 0.8331, 0.4997, 0.0533], ["Si", 0.0001, 0.8332, 0.0528], ["Si", 0.9998, 0.3333, 0.0532], ["C", 0.1667, 0.5, 0.0663], ["C", 0.3333, 0.8333, 0.0663], ["C", 0.1667, 1.0, 0.0663], ["C", 0.3333, 0.3333, 0.0663], ["C", 0.5, 0.6667, 0.0663], ["C", 0.5, 0.1667, 0.0663], ["C", 0.6667, 0.5, 0.0663], ["C", 0.8333, 0.8333, 0.0663], ["C", 0.6667, 1.0, 0.0663], ["C", 0.8333, 0.3333, 0.0663], ["C", 0.0, 0.6667, 0.0663], ["C", 0.0, 0.1667, 0.0663], ["Si", 0.1667, 0.5, 0.1062], ["Si", 0.3333, 0.8333, 0.1062], ["Si", 0.1667, 1.0, 0.1062], ["Si", 0.3333, 0.3333, 0.1062], ["Si", 0.5, 0.6667, 0.1062], ["Si", 0.5, 0.1667, 0.1062], ["Si", 0.6667, 0.5, 0.1062], ["Si", 0.8333, 0.8333, 0.1062], ["Si", 0.6667, 1.0, 0.1062], ["Si", 0.8333, 0.3333, 0.1062], ["Si", 0.0, 0.6667, 0.1062], ["Si", 0.0, 0.1667, 0.1062], ["C", 0.1667, 0.6667, 0.1196], ["C", 0.3333, 0.0, 0.1196], ["C", 0.1667, 0.1667, 0.1196], ["C", 0.3333, 0.5, 0.1196], ["C", 0.5, 0.8333, 0.1196], ["C", 0.5, 0.3333, 0.1196], ["C", 0.6667, 0.6667, 0.1196], ["C", 0.8333, 0.0, 0.1196], ["C", 0.6667, 0.1667, 0.1196], ["C", 0.8333, 0.5, 0.1196], ["C", 0.0, 0.8333, 0.1196], ["C", 0.0, 0.3333, 0.1196], ["Si", 0.1667, 0.6667, 0.1594], ["Si", 0.3333, 0.0, 0.1594], ["Si", 0.1667, 0.1667, 0.1594], ["Si", 0.3333, 0.5, 0.1594], ["Si", 0.5, 0.8333, 0.1594], ["Si", 0.5, 0.3333, 0.1594], ["Si", 0.6667, 0.6667, 0.1594], ["Si", 0.8333, 0.0, 0.1594], ["Si", 0.6667, 0.1667, 0.1594], ["Si", 0.8333, 0.5, 0.1594], ["Si", 0.0, 0.8333, 0.1594], ["Si", 0.0, 0.3333, 0.1594], ["C", 1.0, 0.5, 0.1725], ["C", 0.1667, 0.8333, 0.1725], ["C", 0.0, 0.0, 0.1725], ["C", 0.1667, 0.3333, 0.1725], ["C", 0.3333, 0.6667, 0.1725], ["C", 0.3333, 0.1667, 0.1725], ["C", 0.5, 0.5, 0.1725], ["C", 0.6667, 0.8333, 0.1725], ["C", 0.5, 1.0, 0.1725], ["C", 0.6667, 0.3333, 0.1725], ["C", 0.8333, 0.6667, 0.1725], ["C", 0.8333, 0.1667, 0.1725], ["Si", 1.0, 0.5, 0.2125], ["Si", 0.1667, 0.8333, 0.2125], ["Si", 0.0, 0.0, 0.2125], ["Si", 0.1667, 0.3333, 0.2125], ["Si", 0.3333, 0.6667, 0.2125], ["Si", 0.3333, 0.1667, 0.2125], ["Si", 0.5, 0.5, 0.2125], ["Si", 0.6667, 0.8333, 0.2125], ["Si", 0.5, 1.0, 0.2125], ["Si", 0.6667, 0.3333, 0.2125], ["Si", 0.8333, 0.6667, 0.2125], ["Si", 0.8333, 0.1667, 0.2125], ["C", 0.1667, 0.6667, 0.2258], ["C", 0.3333, 0.0, 0.2258], ["C", 0.1667, 0.1667, 0.2258], ["C", 0.3333, 0.5, 0.2258], ["C", 0.5, 0.8333, 0.2258], ["C", 0.5, 0.3333, 0.2258], ["C", 0.6667, 0.6667, 0.2258], ["C", 0.8333, 0.0, 0.2258], ["C", 0.6667, 0.1667, 0.2258], ["C", 0.8333, 0.5, 0.2258], ["C", 0.0, 0.8333, 0.2258], ["C", 0.0, 0.3333, 0.2258], ["H", 0.1667, 0.6667, 0.2484], ["H", 0.3333, 0.0, 0.2484], ["H", 0.1667, 0.1667, 0.2484], ["H", 0.3333, 0.5, 0.2484], ["H", 0.5, 0.8333, 0.2484], ["H", 0.5, 0.3333, 0.2484], ["H", 0.6667, 0.6667, 0.2484], ["H", 0.8333, 0.0, 0.2484], ["H", 0.6667, 0.1667, 0.2484], ["H", 0.8333, 0.5, 0.2484], ["H", 0.0, 0.8333, 0.2484], ["H", 0.0, 0.3333, 0.2484], ["O", 0.8788, 0.3841, 0.9179], ["O", 0.1836, 0.8515, 0.9652], ["Ti", 0.5147, 0.8407, 0.9384], ["Ti", 0.1891, 0.4754, 0.8622], ["Nb", 0.2202, 0.0283, 0.6401], ["Nb", 0.9015, 0.4118, 0.773], ["O", 0.9803, 0.9965, 0.966], ["Nb", 0.4522, 0.9623, 0.8139], ["O", 0.8929, 0.5723, 0.6631], ["O", 0.5993, 0.9969, 0.7749], ["O", 0.6823, 0.6055, 0.7651], ["Ti", 0.8936, 0.7283, 0.6477], ["O", 0.9919, 0.8104, 0.8598], ["O", 0.8575, 0.1752, 0.9653], ["O", 0.4872, 0.6883, 0.6592], ["O", 0.8601, 0.1599, 0.6126], ["O", 0.4843, 0.6695, 0.9213], ["O", 0.3381, 0.9053, 0.8483], ["O", 0.3999, 0.0879, 0.6579], ["O", 0.1661, 0.3636, 0.9659], ["Ti", 0.5583, 0.575, 0.6827], ["O", 0.4692, 0.468, 0.9658], ["O", 0.8168, 0.424, 0.8038], ["O", 0.6042, 0.1572, 0.8266], ["O", 0.3726, 0.6471, 0.8659], ["O", 0.9623, 0.4543, 0.6978], ["O", 0.7408, 0.2671, 0.6636], ["O", 0.9943, 0.363, 0.8687], ["O", 0.6799, 0.9719, 0.9198], ["O", 0.51, 0.0083, 0.6117], ["Nb", 0.9861, 0.4503, 0.6551], ["O", 0.8096, 0.9117, 0.7523], ["O", 0.9757, 0.2665, 0.6639], ["Nb", 0.8131, 0.4995, 0.9399], ["O", 0.8351, 0.6474, 0.9655], ["O", 0.9824, 0.4802, 0.615], ["Nb", 0.178, 0.851, 0.8723], ["O", 0.0938, 0.553, 0.7714], ["O", 0.3227, 0.1622, 0.6103], ["O", 0.0085, 0.0051, 0.6119], ["O", 0.2511, 0.346, 0.8674], ["O", 0.8929, 0.8958, 0.9127], ["O", 0.3879, 0.8717, 0.9185], ["Ti", 0.9957, 0.1383, 0.6369], ["O", 0.3497, 0.1549, 0.9663], ["Ti", 0.5241, 0.5108, 0.7894], ["O", 0.1801, 0.4789, 0.8235], ["O", 0.6101, 0.9089, 0.8391], ["O", 0.4828, 0.9806, 0.9651], ["O", 0.8453, 0.0018, 0.6617], ["O", 0.1787, 0.8661, 0.6131], ["O", 0.7876, 0.4511, 0.8576], ["O", 0.2278, 0.0662, 0.8682], ["O", 0.8959, 0.2301, 0.7709], ["O", 0.474, 0.4969, 0.6127], ["Nb", 0.8213, 0.5044, 0.7062], ["O", 0.3561, 0.4925, 0.7755], ["O", 0.4073, 0.1563, 0.9155], ["Ti", 0.6396, 0.3345, 0.8319], ["O", 0.6778, 0.8609, 0.9659], ["O", 0.1698, 0.889, 0.9098], ["Ti", 0.3432, 0.516, 0.9384], ["O", 0.5635, 0.6317, 0.8183], ["Ti", 0.572, 0.1467, 0.639], ["Nb", 0.3328, 0.5067, 0.6368], ["O", 0.5036, 0.3192, 0.86], ["Nb", 0.3421, 0.2455, 0.8818], ["Ti", 0.7478, 0.7297, 0.7377], ["O", 0.3549, 0.3586, 0.9192], ["O", 0.1707, 0.3399, 0.6137], ["Ti", 0.317, 0.9696, 0.9383], ["O", 0.7295, 0.7203, 0.6629], ["O", 0.5897, 0.6752, 0.7156], ["Nb", 0.5544, 0.7311, 0.8506], ["O", 0.3784, 0.7561, 0.8013], ["O", 0.3819, 0.4333, 0.6692], ["O", 0.5359, 0.3633, 0.8032], ["O", 0.6389, 0.458, 0.6915], ["O", 0.8983, 0.6267, 0.9074], ["O", 0.9711, 0.4795, 0.9655], ["O", 0.6388, 0.4375, 0.9206], ["Ti", 0.0178, 0.3482, 0.9388], ["O", 0.0588, 0.8729, 0.6609], ["Ti", 0.93, 0.4796, 0.8806], ["Ti", 0.2584, 0.5755, 0.7918], ["O", 0.6572, 0.3421, 0.9661], ["Ti", 0.7823, 0.1315, 0.6784], ["Ti", 0.86, 0.7577, 0.8882], ["O", 0.7432, 0.1009, 0.7164], ["Ti", 0.6533, 0.8511, 0.6481], ["O", 0.64, 0.3001, 0.6136], ["O", 0.1772, 0.4797, 0.9184], ["O", 0.7862, 0.4122, 0.7423], ["O", 0.1806, 0.5368, 0.6571], ["O", 0.686, 0.7089, 0.874], ["O", 0.6116, 0.9965, 0.6604], ["Nb", 0.8548, 0.0116, 0.9378], ["O", 0.3385, 0.6554, 0.6121], ["O", 0.8442, 0.6782, 0.6117], ["O", 0.3486, 0.0064, 0.7933], ["O", 0.8818, 0.691, 0.7194], ["Nb", 0.7558, 0.0538, 0.7545], ["O", 0.1562, 0.1525, 0.6546], ["O", 0.1136, 0.6406, 0.8719], ["Ti", 0.4739, 0.3132, 0.9411], ["O", 0.3596, 0.6682, 0.9657], ["O", 0.6687, 0.8384, 0.6116], ["O", 0.9855, 0.1865, 0.9199]]}, "definitions": "The barrier for holes is the channel's valence edge less the insulator's, and that for electrons is the insulator's conduction edge less the channel's. By our own rule, the glass's valence edge passes over one filled level for every 20 anions, which in oxides usually puts it 0.2 to 0.7 eV under the highest, and with nitrogen can put it further. Its conduction edge passes over up to as many empty levels that are spread over fewer than ten atoms.", "run_times": ["r²SCAN and HSE06 on the channel's crystal (8 atoms): 8 s on 16 vCPUs (Intel Xeon).", "melt, quench and vibrations of the glass with PET-MAD, 6 runs (96 atoms): 1,550 to 1,651 s each on 4 vCPUs (AMD EPYC).", "r²SCAN relaxation of the glass in the DFT code, 6 runs (96 atoms): 234 to 542 s each on 16 vCPUs (AMD EPYC).", "levels of the glass in the DFT code, once with HSE06 and twice with dielectric-dependent PBE0, 6 runs (96 atoms): 279 to 1,022 s each on 16 vCPUs (AMD EPYC, Intel Xeon).", "melt and quench of the insulator on the channel with PET-MAD, 10 runs (276 atoms): 1,375 to 1,771 s each on 16 vCPUs (AMD EPYC).", "r²SCAN relaxation of the stack in the DFT code, 10 runs (372 atoms): 291 to 764 s each on 16 vCPUs (Intel Xeon)."]}